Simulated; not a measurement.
{"film": "amorphous Ga–Zn oxide (Ga:Zn = 5:1)", "defect": "one added H", "method": "Plane-wave PAW DFT in VASP 6.6.1, with the potentials In_d, Ga_d_GW, Zn, O and H, at 450 eV, in a periodic amorphous cell of about 72 metal atoms, made self-consistent at the one k-point (¼, ¼, ¼). Each run begins with a rough one in PBEsol, which in a charged cell gives a BRMIX warning, as it starts from neutral atoms. Every run is a single point at a structure that r²SCAN relaxed in our DFT code, in a cell that a learned potential had quenched. A defect's structure is a minimum from a search about one site. It needn't be the lowest there, nor its charge the stable one. The cell has one defect for about 100 O, and a uniform background cancels any charge. Its O are matched to the perfect film's by the least movement, which also names any vacant site, and a distance from the defect is from the nearest of that site and its H. r²SCAN and LAK are meta-GGAs, and HSE06 is a screened hybrid. A quadrupole coupling, as NMR sees it, is C_Q = eQV_zz/h, where V_zz is the largest principal value in size of the electric field gradient at the nucleus, with the atoms at rest and no spin. η is that tensor's asymmetry, from 0 to 1, and near 1 the sign of C_Q means little. Q is 2.85783 for ²H, −25.58 for ¹⁷O, 772 for ¹¹⁵In, 107 for ⁷¹Ga and 122 for ⁶⁷Zn, in mb (Pyykkö, Mol. Phys. 116, 1328, 2018), the last good to 8%. The cores are frozen, so their polarisation is left out. The atoms described are any H, any hydroxyl's O, the nearest metal to any H on metal and, where electrons are trapped, the nearby metal or pair of metals whose spheres gain most s electrons in r²SCAN. Beside an H, those must also match the metals that hold the electrons in our DFT code. If that leaves no O or no metal, the most changed one is added, which is that within 4 Å whose 1s level the defect moves most, up or down. In, Ga and Zn count as bonded to O within 2.65, 2.35 and 2.5 Å, and to H within 2.45, 2.2 and 2.25, and H to O within 1.3.", "film's_making": "The film is modelled by 8 cubic, periodic and stoichiometric cells of 174 atoms, with no surface and no hydrogen of their own. A learned potential cooled each from a melt, at 10 K/ps from 1,900 to 700 K, at no pressure. r²SCAN relaxed the cells to zero pressure, though a cube keeps a shear stress of about 1 GPa, and aged them: it put a vacancy (neutral, and +2) or a proton at each O, or a hydride beside each metal atom, relaxed, undid that and relaxed again, and kept any form that was over 0.04 eV lower with no O–O or metal–metal bond. A wider search can still find lower ones. A sputtered or ALD film isn't made so, and its structure may differ.", "known_errors": "Against PySCF's r²SCAN with all electrons in 11 small molecules, the gradients at In, Ga and Zn were on average 10 to 12% too small with the usual potentials, and 2 to 4% with semicore ones, which free the next s and p shells. With either they were about 4% too small at O, and 3% too large at H. In four cells of amorphous InGaZnO₄, semicore potentials raised In's by 10%, Ga's by 9% and Zn's by 4%. No value here is corrected for that. In five defects' cells with the usual potentials, a cutoff of 600 eV or four k-points moved an element's in r²SCAN by under 1% on average. No larger cell was tried, and no second code has repeated a film.", "lab_check": "Against seven measured couplings of Zn, Ga and O in crystalline oxides and hydroxides, r²SCAN's median miss was 20%, which misses our bar of 15%, LAK's 20% and HSE06's 18%. r²SCAN's were 20 to 26% too small at three Ga, 43% at the one Zn, and up to 17% too large at three O. With semicore potentials, which we tried afterwards, its median miss was 18%. We found none at In or H, or in a film.", "series": "Quadrupole couplings: added H atoms in amorphous Ga–Zn oxide (Ga:Zn = 5:1)", "cell": {"name": "cell 3, site 162", "atoms_with_no_defect": "Ga60 Zn12 O102", "side_Å": 12.83, "film's_density_g/cm³": 5.2}, "charge": "+1", "hydrogen_is": "a hydroxyl", "atoms_within_4_Å_of_the_defect_or_described_below,_by_their_numbers_in_this_cell,_xyz_in_Å": "H 174: 0.00 0.00 0.00; O 166: 0.56 0.82 -0.03; O 122: -1.00 -1.28 0.04; Ga 23: -1.20 -1.01 -1.80; Ga 22: 1.66 0.89 1.47; Ga 16: 0.26 2.11 -1.45; O 162: -0.79 0.85 -2.36; Zn 71: -1.47 -1.08 1.99; O 105: 2.94 -0.51 0.75; O 95: 1.06 -0.19 2.88; Zn 68: -1.61 2.23 1.49; O 113: -2.88 1.37 0.11; O 171: 0.10 2.28 2.35; O 96: 0.24 -1.42 -2.96; O 135: -1.79 0.62 2.80; Ga 35: -1.13 -3.25 0.05; O 104: 2.64 0.50 -2.19; O 75: -1.11 3.26 -0.63; Ga 5: 3.31 -0.79 -1.04; O 94: -1.10 -2.93 1.99; O 163: 1.67 3.20 -0.83; O 148: -3.03 -0.44 -2.17; O 159: -1.52 -2.93 -1.87; O 143: 2.73 2.36 1.58; Ga 36: -0.14 1.02 3.82; Zn 66: 1.50 -0.19 -3.67", "nuclei": [{"nucleus": "²H of atom 174", "is": "a hydroxyl's H", "neighbours_(and_how_many_O_each_metal_has)": "nearest O at 0.994 and 1.62 Å; its O has Ga at 1.87 Å (5 O), Ga at 1.94 Å (5 O)", "C_Q_MHz": {"r²SCAN": 0.2, "LAK": 0.198, "HSE06": 0.2}, "η": {"r²SCAN": 0.16, "LAK": 0.17, "HSE06": 0.16}}, {"nucleus": "¹⁷O of atom 166", "is": "a hydroxyl's O", "neighbours_(and_how_many_O_each_metal_has)": "Ga at 1.87 Å (5 O), Ga at 1.94 Å (5 O); H at 0.994 Å", "from_the_defect_Å": 0.99, "in_the_perfect_film": "Ga at 1.83 Å (4 O), Ga at 1.95 Å (5 O), Zn at 2.07 Å (4 O)", "moved_from_there_Å": 0.31, "in_the_perfect_film_in_r²SCAN": {"C_Q_MHz": 4.74, "η": 0.65}, "C_Q_MHz": {"r²SCAN": 6.83, "LAK": 6.63, "HSE06": 6.99}, "η": {"r²SCAN": 0.42, "LAK": 0.51, "HSE06": 0.4}}, {"nucleus": "⁶⁷Zn of atom 71", "is": "the most changed metal within 4 Å", "neighbours": "O at 1.88, 1.91, 2.01 and 2.31 Å; nearest metal Ga at 2.89 Å", "from_the_defect_Å": 2.7, "in_the_perfect_film": "O at 1.91, 1.98, 1.99 and 2.07 Å; nearest metal Ga at 2.93 Å", "moved_from_there_Å": 1.07, "in_the_perfect_film_in_r²SCAN": {"C_Q_MHz": -13.5, "η": 0.59}, "C_Q_MHz": {"r²SCAN": -38.0, "LAK": -38.3, "HSE06": -39.7}, "η": {"r²SCAN": 0.98, "LAK": 0.99, "HSE06": 0.93}}], "other_atoms_within_4_Å": {"columns": "the atom (and its neighbours), its distance from the defect in Å, C_Q in MHz in the perfect film in r²SCAN, the same here in r²SCAN, LAK and HSE06, and η here in r²SCAN", "rows": ["O 122 (Ga2Zn) 1.62 -3.24 3.46 3.14 3.65 0.61", "Ga 23 (5 O) 2.38 24.6 12.9 12.9 13.1 0.43", "Ga 22 (5 O, was 4 O) 2.39 20.2 21.9 22.2 22.6 0.87", "Ga 16 (5 O) 2.57 22.5 24.3 24.6 25.2 0.55", "O 162 (Ga3) 2.62 4.65 4.73 4.51 4.88 0.97", "O 105 (Ga3) 3.07 5.70 5.76 5.37 5.95 0.26", "O 95 (Ga3) 3.08 4.54 4.25 3.94 4.48 0.28", "Zn 68 (5 O) 3.13 -28.1 -26.3 -26.7 -27.5 0.57", "O 113 (Ga2Zn, was Ga3Zn) 3.19 3.36 4.37 4.16 4.48 0.37", "O 171 (Ga2Zn2, was GaZn2) 3.28 3.34 2.33 2.19 2.39 0.68", "O 96 (Ga2Zn) 3.29 4.51 4.37 3.98 4.61 0.19", "O 135 (Ga2Zn2) 3.38 -3.43 2.91 2.84 2.93 0.74", "Ga 35 (5 O, was 4 O) 3.44 20.3 -5.6 -5.6 -5.7 0.51", "O 104 (Ga2Zn) 3.47 5.03 5.21 4.96 5.36 0.70", "O 75 (Ga3Zn) 3.50 4.25 3.97 3.77 4.11 0.45", "Ga 5 (4 O) 3.56 17.6 20.8 20.8 21.5 0.26", "O 94 (Ga2Zn) 3.70 4.97 3.67 3.35 3.85 0.69", "O 163 (Ga3) 3.70 3.71 3.53 3.31 3.71 0.93", "O 148 (Ga3) 3.75 -4.73 5.65 5.42 5.72 0.89", "O 159 (Ga3) 3.79 -5.04 4.26 4.03 4.36 0.88", "O 143 (Ga2Zn) 3.94 4.06 -3.83 -3.59 -3.99 0.95", "Ga 36 (5 O) 3.95 18.0 17.3 17.6 17.8 0.23", "Zn 66 (4 O) 3.97 -16.7 -16.7 -16.8 -17.2 0.70"]}, "run_times": ["r²SCAN ground state, with core levels and field gradients, in VASP, 2 runs (174 to 175 atoms): 626 to 633 s each on 16 vCPUs (Intel Xeon).", "LAK ground state, with core levels and field gradients, in VASP (175 atoms): 780 s on 16 vCPUs (AMD EPYC).", "HSE06 ground state, with core levels and field gradients, in VASP (175 atoms): 2,366 s on 16 vCPUs (AMD EPYC)."]}